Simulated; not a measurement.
{"formula": "LaNb7O19", "space_group": "P321", "property": "a calculation that gave no result", "of": {"calculation": "a core-hole calculation", "settings": {"element": "La", "functional": "hse06"}}, "method": {"name": "a core-hole calculation in HSE06, for the crystal as relaxed in r²SCAN", "program": "dft"}, "notes": ["The remaining notes are on the crystal's structure and ground state.", "The gap in r²SCAN is typically 20 to 30% too narrow, by our tests."], "structure": {"cell": {"a": 6.255, "c": 20.11}, "sites": [["La", "2d", "1/3", "2/3", 0.1537], ["Nb", "2d", "1/3", "2/3", 0.8414], ["Nb", "3e", 0.6448, 0, 0], ["Nb", "3f", 0.359, 0, 0.5], ["Nb", "6g", 0.0004, 0.359, 0.3124], ["O", "2d", "1/3", "2/3", 0.0226], ["O", "2d", "1/3", "2/3", 0.2854], ["O", "2d", "1/3", "2/3", 0.511], ["O", "2d", "1/3", "2/3", 0.6821], ["O", "3e", 0.2429, 0, 0], ["O", "3f", 0.757, 0, 0.5], ["O", "6g", -0.0002, 0.7546, 0.6927], ["O", "6g", 0.0347, 0.4133, 0.4032], ["O", "6g", 0.0537, 0.4287, 0.7907], ["O", "6g", 0.0575, 0.6206, 0.9058]], "relaxed_in": "r²SCAN", "starting_structure": "a measured one from the Crystallography Open Database"}, "ground_state": {"method": "r²SCAN", "program": "dft", "energy_above_hull_meV_per_atom": 0, "magnetic_order": "none"}, "notes_on_the_results": {"notes": ["The supercell needed more memory than a run is given here."]}, "run_times": {"this_calculation": ["HSE06 single point (54 atoms, 12 k-points): 65 s on 16 vCPUs (AMD EPYC).", "r²SCAN DFPT permittivity and Born charges with their ground state (54 atoms, 36 k-points, further k-points of its own for the field's response): 61 s on 16 vCPUs (AMD EPYC).", "pydefect, image-charge correction: 2 s on 4 vCPUs (Intel Xeon).", "HSE06 ΔSCF core-level binding energy from a ground state and a spin-polarised core-hole run, out of memory (162 atoms, 4 k-points): 31 s on 32 vCPUs (AMD EPYC).", "Together these used 50 vCPU-minutes."]}}